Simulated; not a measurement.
{"material": "amorphous SiO₂/largely crystalline HfO₂ with an oxide layer of 50% Ga and 50% Lu", "family": "dipole layers between amorphous silica and largely crystalline hafnia", "design": {"dopant": "Ga", "codopant": "Lu", "share": 50}, "added_cations_1e14_per_cm2": {"Ga": 3.63, "Lu": 3.63}, "method": "Learned potentials made this structure. NEP89 quenched the two films, and PET-MAD relaxed them, and then, with every mass set to 25 u, melted the middle of the stack at 5000 K, held it at 3200 K for 4.5 ps, cooled it to 1400 K in 9 ps and then to 100 K, and relaxed it. r²SCAN at 500 eV (PAW, Γ point, dipole correction) then relaxed it for up to 12 steps, towards 0.12 eV/Å. Atoms tagged 0 stayed where the potentials put them, and those tagged 2 moved as one body. The undoped stacks' and crystalline oxides' values were calculated beforehand in the DFT code, with the same PAW files. A threshold shift is the vacuum step of a blank, which is the same stack with a layer of HfO₂, less this stack's.", "check_against_measurements": "This method missed its check: for six elements, differences between mean shifts were 0.32 V off, where 0.25 was allowed and predicting no change gives 0.44. That supports a large change's direction, and not its size. The other quantities are unchecked. No measured shift was compared for Ga. No measured shift was compared for Lu.", "limits": "There is no silicon channel, gate metal or fixed charge, and the layer was put at the interface by hand. The potentials have no explicit long-range electrostatics. PET-MAD's energies favour large dipoles more than r²SCAN's do, so it probably exaggerates differences between layers. The slab's free faces can set its gap. The melt's height is fixed by an assumed volume for each oxide, which the added thickness mostly repeats.", "note": "This is one small glass. Its step scatters from glass to glass by 0.6 to 1.2 V, depending on the layer, so only the mean of many is a prediction. A state's shares are as the DFT code divides it among the atoms, and another division would give other shares.", "zero_of_the_shifts": "The blank only adds HfO₂ to HfO₂, which should shift nothing, yet its vacuum step lies 0.26 ± 0.05 V from that of the stack with no layer, for an unknown cause. So the zero of these shifts is unsure by about that much, and those from the blank were mostly more negative than the measured ones.", "threshold_shift_of_all_cells_V": {"mean": 0.022, "standard_error": 0.071, "cells": 127, "mean_from_the_stack_with_no_layer": 0.288}, "r2SCAN": {"vacuum_step_hafnia_less_silica_eV": -1.303, "slab_gap_eV": 3.779, "highest_filled_state_shares": {"O": 0.9, "Si": 0.02, "Hf": 0.0, "Lu": 0.06, "Ga": 0.02}, "lowest_empty_state_shares": {"O": 0.56, "Si": 0.01, "Hf": 0.23, "Lu": 0.02, "Ga": 0.18}, "threshold_shift_V": 0.132, "largest_force_left_eV_per_angstrom": 0.082, "dopants": {"Ga": {"effective_coordination_number": 4.01, "oxygen_bond_angstrom": 1.862, "share_of_its_oxygens_on_Si": 0.12, "share_of_its_oxygens_on_Hf": 0.69}, "Lu": {"effective_coordination_number": 4.52, "oxygen_bond_angstrom": 2.156, "share_of_its_oxygens_on_Si": 0.35, "share_of_its_oxygens_on_Hf": 0.53}}, "Si_O_Si_bridges": 43, "oxygens_on_one_Si": 10, "O_O_bonds": 0}, "structure_from_the_learned_potentials": {"cell_angstrom": [10.5, 10.5, 29.0], "elements": "O O O O O Si Si O O O O O O O Si O O Si O O O Si Si Si Si O O Si O O O Si O Si O O O O O O O Si O O O Si O Si O O Si Si O O Si O Si O O Si Si O O O Si O Si O O Si O Si Hf Hf Hf Hf Hf O O O O Hf O O Hf O Hf Hf Hf O O O O Hf O Hf O O O O O O O O O O O O O O O Hf Hf O Hf O Hf O O O Hf O Hf O O O O Hf O Hf O Hf Hf Hf O O O O O O O O O Hf O O O O O Lu Ga O O Lu Ga O O O Ga Lu O O Lu Ga", "tags": "11101111001111100001111010001011000001101101100001000001001011000110000121212121212221212211122211122221221121121221221211112211111121221221221111111111111111111111", "positions_angstrom": [[4.447, 10.158, 12.688], [2.074, 7.407, 10.492], [2.07, 4.821, 10.216], [6.349, 4.383, 5.863], [6.92, 9.215, 8.954], [4.886, 3.071, 11.83], [1.577, 6.042, 11.207], [5.331, 7.085, 12.234], [3.03, 7.819, 6.216], [0.044, 4.913, 8.594], [0.082, 0.442, 9.823], [9.678, 5.418, 13.884], [8.083, 0.651, 10.428], [6.883, 3.048, 9.693], [2.922, 10.094, 12.259], [4.617, 9.996, 6.384], [5.6, 1.878, 5.87], [1.66, 4.864, 8.65], [2.139, 3.711, 7.618], [2.126, 5.797, 12.712], [7.971, 6.679, 12.16], [7.002, 3.706, 11.162], [2.444, 8.724, 9.563], [7.954, 4.515, 6.128], [6.648, 7.308, 11.4], [3.749, 8.804, 8.564], [10.024, 2.492, 7.549], [2.183, 3.877, 5.997], [4.497, 2.316, 10.423], [4.959, 3.397, 7.943], [0.573, 0.548, 14.852], [9.146, 5.616, 12.32], [3.728, 3.622, 5.567], [8.817, 10.15, 6.264], [9.662, 0.844, 5.532], [1.021, 2.878, 5.402], [1.15, 9.013, 8.562], [9.406, 2.921, 9.888], [6.605, 6.813, 9.798], [2.187, 6.271, 8.055], [10.436, 5.93, 11.395], [1.661, 1.592, 14.112], [5.723, 0.973, 8.342], [9.225, 8.752, 10.069], [2.663, 9.87, 10.672], [6.803, 7.678, 8.414], [1.872, 5.429, 5.588], [10.202, 9.527, 9.046], [5.679, 7.827, 7.245], [9.82, 1.748, 12.094], [5.149, 3.364, 6.315], [10.038, 2.383, 5.921], [9.385, 9.998, 7.765], [8.171, 4.303, 7.743], [5.798, 0.552, 6.76], [5.595, 4.51, 11.358], [9.48, 3.697, 8.491], [8.848, 3.365, 5.381], [4.396, 6.945, 15.459], [4.233, 8.568, 7.05], [7.786, 9.582, 10.269], [8.348, 4.22, 11.889], [7.244, 10.468, 6.38], [8.555, 5.945, 5.611], [9.135, 7.288, 6.33], [0.94, 3.017, 13.852], [5.492, 2.393, 9.101], [8.223, 7.359, 7.689], [0.26, 7.228, 6.508], [1.817, 6.752, 6.543], [8.934, 8.699, 5.529], [9.552, 1.431, 10.576], [0.947, 1.304, 23.182], [4.842, 4.991, 19.5], [3.541, 3.054, 22.098], [10.202, 8.188, 19.405], [8.79, 6.554, 22.074], [4.106, 3.079, 19.89], [2.425, 4.803, 21.802], [3.578, 4.9, 17.92], [7.67, 4.805, 21.79], [9.971, 1.233, 16.489], [4.912, 3.058, 23.571], [7.354, 10.048, 23.608], [6.206, 1.302, 23.194], [9.04, 9.822, 19.757], [3.542, 6.556, 22.095], [7.175, 3.063, 17.01], [8.788, 10.054, 22.073], [2.098, 3.052, 23.619], [7.311, 6.516, 16.326], [0.65, 2.916, 16.637], [6.214, 8.919, 15.11], [6.207, 4.804, 23.191], [10.156, 3.054, 23.549], [0.951, 4.801, 23.184], [9.517, 7.44, 17.61], [6.131, 10.143, 19.798], [8.913, 2.128, 18.162], [4.951, 1.31, 21.612], [4.952, 8.304, 21.611], [7.355, 6.554, 23.605], [2.097, 6.554, 23.611], [3.312, 1.336, 17.979], [7.671, 8.303, 21.787], [10.198, 1.307, 21.593], [6.553, 4.502, 18.338], [8.978, 4.795, 17.362], [10.199, 8.308, 21.594], [9.35, 8.214, 14.86], [2.363, 8.795, 13.174], [6.208, 8.301, 23.189], [9.32, 6.493, 15.818], [7.355, 3.055, 23.607], [0.95, 8.305, 23.182], [3.8, 6.656, 19.992], [3.54, 10.057, 22.094], [4.911, 10.057, 23.566], [3.613, 9.994, 19.825], [2.096, 10.054, 23.615], [2.394, 9.831, 17.974], [6.264, 6.543, 19.718], [4.762, 1.203, 19.455], [1.563, 8.188, 18.81], [10.157, 6.555, 23.549], [4.911, 6.556, 23.571], [2.825, 4.369, 15.56], [5.205, 8.279, 19.556], [2.29, 8.879, 16.231], [1.367, 4.876, 14.26], [4.329, 8.252, 17.742], [7.754, 6.298, 18.394], [8.788, 3.055, 22.074], [7.635, 10.352, 18.473], [2.423, 1.306, 21.799], [10.199, 4.802, 21.596], [1.229, 3.72, 18.97], [2.426, 8.308, 21.801], [4.949, 4.809, 21.612], [0.641, 0.167, 17.753], [10.155, 10.06, 23.548], [7.67, 1.303, 21.796], [6.34, 1.53, 18.118], [2.493, 3.195, 17.554], [6.912, 8.4, 18.104], [2.053, 0.888, 12.721], [6.464, 2.499, 12.242], [9.047, 6.609, 19.936], [2.889, 1.742, 15.192], [2.882, 6.746, 16.859], [7.932, 9.471, 14.97], [0.942, 6.434, 15.608], [3.908, 3.195, 13.05], [8.309, 2.053, 13.437], [4.114, 3.102, 14.866], [8.439, 10.307, 16.618], [5.682, 3.125, 15.733], [8.527, 2.499, 15.556], [5.792, 7.738, 16.434], [4.619, 8.305, 13.692], [7.006, 8.904, 11.49], [8.207, 0.125, 13.712], [0.941, 8.888, 14.693], [10.138, 3.594, 18.156]]}, "structure_after_r2SCAN": {"cell_angstrom": [10.5, 10.5, 29.0], "elements": "O O O O O Si Si O O O O O O O Si O O Si O O O Si Si Si Si O O Si O O O Si O Si O O O O O O O Si O O O Si O Si O O Si Si O O Si O Si O O Si Si O O O Si O Si O O Si O Si Hf Hf Hf Hf Hf O O O O Hf O O Hf O Hf Hf Hf O O O O Hf O Hf O O O O O O O O O O O O O O O Hf Hf O Hf O Hf O O O Hf O Hf O O O O Hf O Hf O Hf Hf Hf O O O O O O O O O Hf O O O O O Lu Ga O O Lu Ga O O O Ga Lu O O Lu Ga", "tags": "11101111001111100001111010001011000001101101100001000001001011000110000121212121212221212211122211122221221121121221221211112211111121221221221111111111111111111111", "positions_angstrom": [[4.288, 10.051, 12.789], [2.068, 7.409, 10.474], [2.055, 4.819, 10.222], [6.349, 4.383, 5.863], [6.923, 9.217, 8.929], [4.8, 3.066, 11.791], [1.549, 6.054, 11.184], [5.264, 7.064, 12.192], [3.03, 7.819, 6.216], [0.044, 4.913, 8.594], [0.068, 0.438, 9.834], [9.564, 5.348, 13.784], [8.054, 0.651, 10.406], [6.851, 3.031, 9.68], [2.792, 10.062, 12.268], [4.617, 9.996, 6.384], [5.6, 1.878, 5.87], [1.66, 4.864, 8.65], [2.139, 3.711, 7.618], [2.073, 5.816, 12.704], [7.918, 6.712, 12.136], [6.918, 3.719, 11.129], [2.442, 8.732, 9.556], [7.954, 4.515, 6.128], [6.588, 7.329, 11.381], [3.749, 8.804, 8.564], [10.024, 2.492, 7.549], [2.183, 3.877, 5.997], [4.446, 2.285, 10.394], [4.959, 3.397, 7.943], [0.387, 0.47, 14.806], [9.074, 5.624, 12.231], [3.728, 3.622, 5.567], [8.817, 10.15, 6.264], [9.662, 0.844, 5.532], [1.021, 2.878, 5.402], [1.15, 9.013, 8.562], [9.416, 2.912, 9.882], [6.575, 6.812, 9.787], [2.187, 6.271, 8.055], [10.397, 5.962, 11.357], [1.475, 1.54, 14.12], [5.723, 0.973, 8.342], [9.216, 8.759, 10.075], [2.635, 9.888, 10.66], [6.803, 7.678, 8.414], [1.872, 5.429, 5.588], [10.202, 9.527, 9.046], [5.679, 7.827, 7.245], [9.74, 1.699, 12.102], [5.149, 3.364, 6.315], [10.038, 2.383, 5.921], [9.385, 9.998, 7.765], [8.171, 4.303, 7.743], [5.798, 0.552, 6.76], [5.496, 4.502, 11.311], [9.48, 3.697, 8.491], [8.848, 3.365, 5.381], [4.183, 6.712, 15.387], [4.233, 8.568, 7.05], [7.77, 9.579, 10.253], [8.283, 4.266, 11.746], [7.244, 10.468, 6.38], [8.555, 5.945, 5.611], [9.135, 7.288, 6.33], [0.784, 2.969, 13.826], [5.462, 2.379, 9.093], [8.223, 7.359, 7.689], [0.26, 7.228, 6.508], [1.817, 6.752, 6.543], [8.934, 8.699, 5.529], [9.523, 1.425, 10.566], [0.711, 1.004, 23.056], [4.677, 4.692, 19.392], [3.306, 2.755, 21.971], [10.016, 7.934, 19.276], [8.554, 6.254, 21.948], [3.897, 2.784, 19.754], [2.19, 4.503, 21.676], [3.515, 4.611, 17.769], [7.434, 4.505, 21.663], [9.761, 1.0, 16.517], [4.677, 2.759, 23.444], [7.119, 9.749, 23.481], [5.971, 1.003, 23.067], [8.778, 9.524, 19.646], [3.307, 6.256, 21.968], [6.986, 2.789, 16.968], [8.552, 9.754, 21.947], [1.863, 2.752, 23.492], [7.098, 6.259, 16.212], [0.492, 2.614, 16.588], [5.989, 8.722, 15.033], [5.971, 4.504, 23.064], [9.921, 2.754, 23.423], [0.716, 4.502, 23.058], [9.235, 7.302, 17.519], [5.87, 9.83, 19.703], [8.773, 1.989, 18.123], [4.716, 1.011, 21.486], [4.716, 8.005, 21.484], [7.12, 6.254, 23.479], [1.862, 6.255, 23.485], [3.072, 1.03, 17.876], [7.436, 8.004, 21.66], [9.963, 1.008, 21.466], [6.439, 4.208, 18.32], [8.84, 4.635, 17.234], [9.964, 8.008, 21.468], [9.13, 8.071, 14.793], [2.122, 8.749, 13.062], [5.973, 8.002, 23.063], [9.111, 6.335, 15.732], [7.119, 2.756, 23.481], [0.715, 8.005, 23.056], [3.578, 6.342, 19.852], [3.304, 9.758, 21.967], [4.675, 9.758, 23.439], [3.357, 9.695, 19.723], [1.861, 9.755, 23.488], [2.196, 9.522, 17.838], [6.05, 6.284, 19.604], [4.526, 0.902, 19.335], [1.364, 7.824, 18.599], [9.922, 6.256, 23.422], [4.675, 6.256, 23.444], [2.616, 4.295, 15.489], [4.932, 7.98, 19.442], [2.116, 8.683, 16.044], [1.198, 4.832, 14.169], [4.053, 8.048, 17.638], [7.556, 6.042, 18.294], [8.552, 2.755, 21.948], [7.357, 9.998, 18.376], [2.188, 1.007, 21.673], [9.964, 4.503, 21.47], [1.123, 3.652, 18.772], [2.19, 8.008, 21.675], [4.714, 4.509, 21.485], [0.373, -0.23, 17.678], [9.919, 9.76, 23.421], [7.435, 1.004, 21.67], [6.144, 1.239, 18.039], [2.363, 2.941, 17.407], [6.626, 8.11, 17.964], [1.959, 0.871, 12.74], [6.38, 2.523, 12.225], [8.858, 6.343, 19.806], [2.701, 1.723, 15.214], [2.65, 6.472, 16.82], [7.692, 9.309, 14.862], [0.715, 6.236, 15.616], [3.8, 3.16, 12.996], [8.168, 1.883, 13.405], [3.948, 3.065, 14.806], [8.173, 10.124, 16.53], [5.48, 2.97, 15.721], [8.332, 2.256, 15.516], [5.595, 7.481, 16.32], [4.338, 8.121, 13.666], [6.936, 8.917, 11.447], [8.032, -0.054, 13.595], [0.699, 8.821, 14.579], [9.999, 3.448, 18.033]]}, "run_times": ["melt and quench of 2 cells with the learned potential PET-MAD, 64 runs (164 atoms): 2,019 to 6,539 s each on 4 vCPUs (AMD EPYC, Intel Xeon).", "r²SCAN relaxation, 128 runs (164 atoms): 152 to 1,283 s each on 16 vCPUs (AMD EPYC, Intel Xeon).", "HSE06 single point, 3 runs (164 atoms): 629 to 732 s each on 16 vCPUs (AMD EPYC)."]}